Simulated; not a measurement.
{"formula": "Al2Ti7O15", "space_group": "C2/m", "property": "vacancy", "of": {"defect": "O vacancy", "charge": 0}, "method": {"name": "r²SCAN+U (U = 1.4 eV on Ti) supercell, relaxed in a fixed cell", "program": "dft"}, "notes": ["Those differ slightly, which adds to the error of any difference between the runs, and can by itself fail a check.", "An element's sites are numbered in the order in which the structure lists them.", "The remaining notes are on the crystal's structure and ground state.", "r²SCAN+U can choose the wrong magnetic order, or give one to a crystal that really has none.", "A U can give moments to a compound with one d electron that really has none, as it does the metal SrVO₃, and VO₂, whose ions really pair."], "caution": "The crystal's structure or ground state is in some doubt; see the notes after the results.", "values": {"formation_energy_with_its_atom_put_in_its_element_eV": null, "element_as": null, "change_of_net_moment_muB": null}, "structure": {"cell": {"a": 18.06, "b": 2.984, "c": 9.484, "beta": 98.8}, "sites": [["Al", "4i", 0.1586, 0, 0.723], ["Ti", "2a", 0, 0, 0], ["Ti", "4i", 0.1884, 0, 0.3843], ["Ti", "4i", 0.3219, 0, 0.9525], ["Ti", "4i", 0.4907, 0, 0.6511], ["O", "2c", 0, 0, 0.5], ["O", "4i", 0.0074, 0, 0.2121], ["O", "4i", 0.1878, 0, 0.1869], ["O", "4i", 0.2003, 0, 0.9072], ["O", "4i", 0.2259, 0, 0.6017], ["O", "4i", 0.3829, 0, 0.6076], ["O", "4i", 0.3924, 0, 0.3047], ["O", "4i", 0.4255, 0, 0.9907]], "relaxed_in": "r²SCAN+U (U = 1.4 eV on Ti)", "starting_structure": "a measured one from the Crystallography Open Database"}, "ground_state": {"method": "r²SCAN+U", "program": "dft", "energy_above_hull_meV_per_atom": 13, "magnetic_order": "antiferromagnetic", "kind_of_order_is_decided_in_this_method": false}, "notes_on_the_results": {"notes": ["Its energy isn't settled. The crystal itself has a lower form, into which the defect lets it relax. With the atom put back, the supercell of 144 atoms relaxes to 6 meV per atom under the crystal, or 0.86 eV in all. There Ti has moved furthest, by 0.13 Å, and to within 0.1 Å the space group is Cm. In a metal, so small a gain may come from the sampling of k-points. It changes the moments of atoms over 5.1 Å away by up to 0.3 μB, so the supercell has left the crystal's magnetic state. In a supercell of 144 atoms that repeats every 9.0 Å, the calculation gave 5.38 eV for the vacancy on O2, against O₂'s fitted energy. The vacancy is set against the supercell relaxed without it, which lies 0.86 eV under the undistorted crystal. The cell's net moment changed by 1.98 μB. A lone vacancy's energy in this crystal may be very different, so nothing here counts as a value. A learned potential (PET-OMat) gave DFT its first guess.", "The remaining notes are on the crystal's structure and ground state.", "The magnetic order is undecided, since the lowest states are too close to rank with confidence.", "The crystal comes out as a metal with its U, which suits insulators: a U favours moments, and an order of charges or orbitals that would open a gap can be missed."]}, "run_times": {"this_property": ["Choice of a supercell: 2 s on 16 vCPUs (Intel Xeon).", "The learned potential PET-OMat, relaxations of a supercell with a vacancy (143 atoms, 8 defect positions): 5.9 min on 16 vCPUs (AMD EPYC).", "r²SCAN+U relaxation in a fixed cell, 12 runs (12 k-points, spin-polarised): from 15 min (143 atoms, 14 steps) to 22 min (143 atoms, 17 steps) on 16 vCPUs (AMD EPYC), summing to 3.7 h.", "r²SCAN+U single point, 15 runs (spin-polarised): from 59 s (48 atoms, 36 k-points) to 6.6 min (48 atoms, 324 k-points) on 16 vCPUs (AMD EPYC), summing to 77 min.", "r²SCAN+U single point, 3 runs (108 k-points, spin-polarised): from 14 min (144 atoms) to 15 min (143 atoms) on 32 vCPUs (AMD EPYC), summing to 45 min.", "r²SCAN+U single point (143 atoms, 12 k-points, spin-polarised): 53 min on 16 vCPUs (AMD EPYC).", "Together these used 120 vCPU-hours.", "Its runs, timed or not, include those on the perfect crystal, but not any shared ones behind its element's energy."]}}